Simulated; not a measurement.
{"formula": "SrCaHgP2", "space_group": "Cmc2_1", "property": "orbital make-up of the electronic states", "method": {"name": "r²SCAN+rVV10, with Löwdin's projections of the states", "program": "our DFT code", "known_error": "In our tests on 61 crystals, our DFT code and VASP agreed within 0.05 eV on a centre and 1 point on a share nine times in ten, but another choice of orbitals often changes a share by 10 to 60% of itself, and typically moves a centre by 0.1 eV, or by 0.3 for an early metal's d and 0.7 for a metal's p."}, "notes": ["Our DFT code projects the states on free atoms' orbitals, made orthogonal by Löwdin's method, and our own script averages over energy, so counts and shares are approximate.", "A shell's centre is the mean energy of the middle 80% of its filled states, over all its element's atoms, and its marks are the means around their 10% and 90% points. Its count includes its share of the bonds, so a formally empty shell has one too.", "Energies are from the valence-band top, and states are counted down to −17 eV. A shell may have gaps between its marks, so its centre is a mean and needn't be a level. Weight in a distant band can pull a mark far out, and the centre too.", "The shares of the highest filled and the lowest empty state are means over any states that are degenerate with them. Those within 0.3 eV can differ, since a flatter band nearby can outweigh that state.", "The empty d shells of Sr and Ca are projected on for the shares, and not for the counts.", "The d shells of Sr and Ca are wide enough to take in part of the neighbours' states, so their weight in the filled states can be too high.", "These states are calculated without spin–orbit coupling, which would split Hg 5d.", "The remaining notes are on the crystal's structure and ground state.", "Without spin–orbit coupling, a narrow gap in r²SCAN+rVV10 of a compound of Sb, Te, Hg or Tl can be too wide as well as too narrow."], "caution": "Some of these results are doubtful; see the notes after them.", "values": {"filled_shells": {"Hg 5d": {"electrons_per_atom": 9.9, "centre_eV": -7.55, "lower_mark_eV": -8.3, "upper_mark_eV": -6.7}, "P 3p": {"electrons_per_atom": 4.7, "centre_eV": -2.06, "lower_mark_eV": -4.8, "upper_mark_eV": -1.0}}, "shares_within_0.3_eV_of_the_valence_band_top_percent": {"P 3p": 83, "Hg 5d": 5, "Sr 4d": 4, "Ca 3d": 4, "the rest": 3}, "shares_within_0.3_eV_of_the_conduction_band_bottom_percent": {"P 3p": 25, "Ca 3d": 17, "Sr 4d": 12, "Hg 5d": 1, "the rest": 46}, "shares_of_the_highest_filled_state_percent": {"P 3p": 88, "Hg 5d": 6, "Ca 3d": 2, "Sr 4d": 2, "the rest": 2}, "shares_of_the_lowest_empty_state_percent": {"P 3p": 19, "Ca 3d": 13, "Sr 4d": 9, "Hg 5d": 1, "the rest": 57}}, "structure": {"cell": {"a": 4.248, "b": 16.792, "c": 6.859}, "sites": [["Sr", "4a", 0, 0.198, 0], ["Ca", "4a", 0, 0.0277, 0.3199], ["Hg", "4a", 0, 0.3989, 0.1561], ["P", "4a", 0, 0.1735, 0.5334], ["P", "4a", 0, 0.4407, 0.5315]], "relaxed_in": "r²SCAN+rVV10", "starting_structure": "a calculated one from the Open Quantum Materials Database"}, "ground_state": {"method": "r²SCAN+rVV10", "program": "our DFT code", "energy_above_hull_meV_per_atom": 0, "magnetic_order": "none"}, "notes_on_the_results": {"notes": ["The rest of the states lies in shells that aren't named, such as most elements' outer s, or in no orbital, as between the atoms. At the conduction-band bottom it is so large that the named shells are a poor description. Most metals' empty p shells aren't projected on, so their neighbours' counts and shares take in part of that weight."]}, "run_times": {"this_property": ["Our DFT code, r²SCAN+rVV10 single point with density of states, 2 runs (10 atoms, 245 k-points, 1,568-point k-mesh for the density of states): 57 s to 1.9 min each on 16 vCPUs (Intel Xeon).", "Of these, the runs added for the analysis of the shells (methods run: r²SCAN+rVV10) used 30 vCPU-minutes.", "Of these, the runs added for the analysis of the band edges (methods run: r²SCAN+rVV10) used 15 vCPU-minutes.", "A calculation may also rest on runs that weren't added for it."]}}